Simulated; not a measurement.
{"formula": "HoCuS2", "space_group": "Pnma", "property": "point defect", "of": {"defect": "N on S's site", "site": ["S", "4c", 0.2965, 0.25, 0.258]}, "method": {"name": "HSE06 supercell at one k-point, with the atoms held where r²SCAN left them after a search in PBEsol, and corrected for its size", "program": "VASP 6.6.1, with our DFT code for the band gap and the permittivities, and pydefect 0.10.1 for the correction"}, "notes": ["Charges from +1 to −1 were calculated, in a supercell of 64 atoms whose images lie 10.0 Å apart. There, at one mean-value k-point, away from Γ, VASP relaxed eleven defect structures with PBEsol, and then, with r²SCAN, the best at each charge that the defect held. A relaxation stops, often at its first step in the second functional, once it is predicted to gain under 4 meV more in the first or 8 meV in the second, and that gain is counted. One that runs out of steps may have up to 50 meV left. The size correction (after Kumagai and Oba) uses a static permittivity of 13.4 to 16.3 by axis. Of two sites it is on the one that is lowest at a charge of −1, by 0.27 eV in PBEsol. Its other charges were started only there, and on another site its levels may differ.", "Only the nearest neighbours are listed, so longer bonds may be left out.", "The remaining notes are on the crystal's structure and ground state.", "Ho is calculated as trivalent, with its 4f electrons held in the core, so their moment and levels are left out. Its PAW file is pslibrary's, regenerated with an added f projector that was set by agreement with VASP.", "r²SCAN puts Cu's and Ag's filled d levels too high, so such a compound's gap is typically 0.6 to 1.1 eV too narrow, and can close."], "caution": "Some of these results are doubtful; see the notes after them.", "structure": {"cell": {"a": 13.345, "b": 3.925, "c": 6.225}, "sites": [["Ho", "4c", 0.1342, 0.25, 0.0009], ["Cu", "4c", 0.4562, 0.25, 0.1225], ["S", "4c", 0.2965, 0.25, 0.258], ["S", "4c", 0.4606, 0.25, 0.7452]], "relaxed_in": "r²SCAN", "starting_structure": "a measured one from the Crystallography Open Database"}, "values": {"host_band_gap_eV": 2.63, "stable_charges": [0, -1], "further_charges_may_be_stable": true, "transition_levels": [{"charges": "0/-1", "above_valence_band_eV": null, "below_conduction_band_eV": null}]}, "ground_state": {"method": "r²SCAN", "program": "our DFT code", "energy_above_hull_meV_per_atom": 0, "magnetic_order_without_4f_moments": "none"}, "notes_on_the_results": {"notes": ["VASP then ran HSE06 on two of the defect's structures and on the perfect cell, with the atoms held. Those are the states that were stable in r²SCAN or might become so, and the hybrid hasn't tested any other charge. The valence-band top is the perfect cell's highest level, moved by r²SCAN's step from its k-point to the true top, and the gap of 2.6 eV is HSE06's by our DFT code. The 4f electrons of Ho are held in the core, so any band edge, level or trapping that they would bring is left out.", "As the Fermi level rises through the gap, the defect's charge goes from 0 to −1. (0/−1) isn't settled: at a charge of 0, the search for a trapped hole found only one that has at most a quarter of its orbital on any one atom, and whose depth this method can't give. It isn't known whether the defect can turn positive.", "Counting from the valence-band top, the study from r²SCAN's energies, in the same gap, has (0/−1) not settled.", "At a charge of −1, it has 1 Cu at 2.02 Å and 3 Ho at 2.18 to 2.21 Å, where S had 1 Cu at 2.29 Å and 3 Ho at 2.64 to 2.69 Å, and one Ho atom has moved 0.7 Å towards the defect's site.", "In HSE06 some of the charge is in a band at a charge of 0, so that state is left out.", "These further numbers aren't settled. A state at a charge of 0 isn't counted, since some of the charge is in a band. If it is counted, then by HSE06's own states, at 0 and −1, (0/−1) lies 0.05 eV above the valence-band top. The energy of a hole in a wide orbital depends on the cell. At its one k-point, the perfect crystal's highest filled level lies 0.15 eV below the valence-band top, and the hole gains up to 0.10 eV by exchange with itself.", "HSE06 often makes so wide a gap too narrow, by a few tenths of an eV or, in the widest, by over 2 eV, so levels may lie further from one edge or both than is given, and one just inside the true gap may be missed."], "on_the_method": {"known_error": "Only two deep acceptors' levels were checked, which were 0.06 and 0.13 eV deeper than measured."}}, "run_times": {"this_property": ["Our DFT code, r²SCAN single point (16 atoms, 30 k-points): 13 s on 4 vCPUs (AMD EPYC).", "Our DFT code, HSE06 single point with band energies (16 atoms, 30 k-points, bands at 4 k-points): 3.0 min on 16 vCPUs (AMD EPYC).", "Our DFT code, r²SCAN single point with band energies (16 atoms, 64 k-points, bands at 4 k-points): 20 s on 4 vCPUs (AMD EPYC).", "Our DFT code, r²SCAN DFPT Γ-point phonons, permittivity and Born charges with their ground state (16 atoms, 48 k-points, 384-point k-mesh for the field's response in a reduced basis): 8.2 min on 16 vCPUs (AMD EPYC).", "pydefect, finite-size charge corrections, 14 runs: 2 to 3 s each on 4 vCPUs, summing to 30 s.", "Its runs, timed or not, include those on the perfect crystal, and the semilocal search for the defect's structures."]}}